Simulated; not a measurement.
{"formula": "SrAl2Ge2", "space_group": "P-3m1", "property": "core-level shift in X-ray photoemission", "of": {"line": "Ge 3d", "reference": "germanium, in space group 227"}, "method": {"name": "r²SCAN without spin–orbit coupling, with a core electron lifted to the Fermi level on one atom in a supercell of 45 atoms, and the valence electrons relaxed (ΔSCF). Our own script subtracts the reference crystal's result", "program": "VASP 6.6.1, with our DFT code and pydefect 0.10.1 for a charged supercell's images", "known_error": "In our tests on 43 lines of metals it missed the measured shifts by 0.3 eV on average, and Pd's and Pt's in intermetallics were about 0.6 too high."}, "notes": ["The reference is counted from its valence band's top, so the shift is higher than it would be from its Fermi level, by up to its gap. The reference's hole is corrected for its periodic images, and that is subtracted with it.", "A positive shift is a higher binding energy than the reference's. The initial-state part is from the level's depth in the ground state, and the screening part is positive where the hole is screened less well than in the reference. Satellites, vibrations and surfaces are left out.", "The level's depth is from the crystal's own cell, and the screening part from two runs of the supercell with the same settings, with the hole and without. There the hole's atom is a species of its own, and the others may have softer PAW files.", "The reference was calculated at its measured structure."], "caution": "The crystal's structure or ground state is in some doubt; see the notes after the results.", "values": {"binding_energy_from_the_fermi_level_eV": 28.54, "binding_energy_shift_eV": -0.82, "initial_state_part_eV": -0.83, "screening_part_eV": 0.01, "counted_from": "the Fermi level", "reference_counted_from": "the valence band's top"}, "structure": {"cell": {"a": 4.226, "c": 7.472}, "sites": [["Sr", "1a", 0, 0, 0], ["Al", "2d", "1/3", "2/3", 0.3762], ["Ge", "2d", "1/3", "2/3", 0.7265]], "relaxed_in": "r²SCAN", "starting_structure": "a calculated one from the Materials Project"}, "ground_state": {"method": "r²SCAN", "program": "our DFT code", "energy_above_hull_meV_per_atom": 0, "magnetic_order": "none"}, "notes_on_the_results": {"notes": ["The remaining notes are on the crystal's structure and ground state.", "Learned potentials relaxed some other structures of this formula and put them higher, and DFT didn't calculate them, so one may still be lower.", "The ground state's bands, in r²SCAN, touch or overlap only slightly, and that functional can close a real gap."]}, "run_times": {"this_property": ["Our DFT code, r²SCAN DFPT permittivity and Born charges with their ground state (2 atoms, 9×9×9 k-mesh, 9×9×9 k-mesh for the density and further k-points of its own for the field's response): 6 s on 4 vCPUs (AMD EPYC).", "pydefect, image-charge correction: 3 s on 4 vCPUs (AMD EPYC).", "Its runs, timed or not, include those on its reference."]}}